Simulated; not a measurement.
{"formula": "La4MgNi", "space_group": "F-43m", "property": "relaxed structure and formation energy", "method": {"name": "r²SCAN", "program": "dft", "known_error": "On alloys and other crystals with few anions or none in our tests, it missed measured formation enthalpies by 0.05 eV per atom and volumes by 1.5% on average. Its competing phases and elements may have used any of our builds. Put on one zero, their energies agreed within 0.13 meV per atom in nine of ten, but about one magnetic run in fifty ended in another state."}, "notes": ["A learned potential took the relaxation's first steps, and DFT finished it. No distortion of lower symmetry was looked for, except any that an order of spins or orbitals brings, so the crystal may be unstable against one.", "The hull is built from a list of measured and predicted phases of these elements, in the same method. Most of those were relaxed by a learned potential and then loosely by DFT, which in a few left the potential's cell as it was.", "In our tests the cohesive energies of 22 transition metals missed by 0.4 eV per atom on average, and a compound carries its elements' errors in proportion.", "The states at the Fermi level are averaged over about 0.1 eV.", "A label such as La1 counts that element's sites, in the structure's order.", "The formation energy is relative to double hcp La, hcp Mg and ferromagnetic fcc Ni.", "Our list of phases has no other structure of this formula, so none was compared.", "The relaxed crystal is itself among the listed phases, one from the Materials Project."], "structure": {"cell": {"a": 14.285}, "sites": [["La", "16e", 0.0946, 0.0946, 0.0946], ["La", "24f", 0.3119, 0, 0], ["La", "24g", 0.5598, 0.25, 0.25], ["Mg", "16e", 0.3277, 0.3277, 0.3277], ["Ni", "16e", 0.8921, 0.8921, 0.8921]], "relaxed_in": "r²SCAN", "before_relaxation": {"source": "a calculated one from the Materials Project", "space_group": "F-43m", "cell": {"a": 14.28}, "sites": [["La", "16e", 0.0945, 0.0945, 0.0945], ["La", "24f", 0.312, 0, 0], ["La", "24g", 0.56, 0.25, 0.25], ["Mg", "16e", 0.3279, 0.3279, 0.3279], ["Ni", "16e", 0.8922, 0.8922, 0.8922]]}}, "values": {"formation_energy_eV_per_atom": -0.164, "energy_above_hull_meV_per_atom": 2, "cohesive_energy_eV_per_atom": 3.85, "band_gap_eV": 0.0, "states_at_fermi_level_per_eV_per_atom": 0.95, "unenhanced_sommerfeld_coefficient_mJ_per_K2_per_mol_of_atoms": 2.24, "density_g_per_cm3": 5.82, "volume_Å3_per_atom": 30.36, "magnetic_order": "none", "dimensions_of_bonding": 3, "is_polar": false, "nearest_neighbours_Å": {"La–Ni": 2.9, "Mg–Mg": 3.14, "La–Mg": 3.49}, "neighbours": {"La1": "3 Ni at 2.90 Å, 9 La (3 at 3.64, 3 at 3.82 and 3 at 3.84 Å) and 3 Mg at 3.68 Å", "La2": "2 Mg at 3.49 Å, 2 Ni at 3.64 Å and 10 La (2 at 3.64, 4 at 3.78 and 4 at 3.80 Å)", "La3": "2 Ni at 2.95 Å (153° apart), 2 Mg at 3.67 Å and 10 La (4 at 3.78 and 6 at 3.84 Å)", "Mg": "3 Mg at 3.14 Å and 9 La (3 at 3.49, 3 at 3.67 and 3 at 3.68 Å) [icosahedron]", "Ni": "9 La (3 at 2.90, 3 at 2.95 and 3 at 3.64 Å)"}, "lowest_mixture_of_other_formulas": [{"formula": "La23Mg4Ni7", "space_group": "P6_3mc", "share_of_atoms": 0.809, "formation_energy_eV_per_atom": -0.182, "structure_is_from": "the Materials Project"}, {"formula": "LaMg", "space_group": "Pm-3m", "share_of_atoms": 0.111, "formation_energy_eV_per_atom": -0.125, "structure_is_from": "the Materials Project"}, {"formula": "La4Mg", "space_group": "I4/mmm", "share_of_atoms": 0.079, "formation_energy_eV_per_atom": -0.065, "structure_is_from": "the Materials Project"}], "energy_above_that_mixture_meV_per_atom": 2}, "notes_on_the_results": {"notes": ["No lower state came from starting with parallel or opposed spins."]}, "run_times": {"relaxation_and_ground_state": ["The learned potential PET-OMat, first guess at the structure, which DFT may not use (24 atoms): 9 s on 4 vCPUs (Intel Xeon).", "r²SCAN single point, 2 runs (24 atoms): 35 s (4×4×4 k-mesh, light settings) and 1.9 min (16 k-points, spin-polarised) on 4 vCPUs.", "r²SCAN single point, 18 runs: from 15 s (24 atoms, 5×5×5 k-mesh) to 2.1 min (48 atoms, 32 k-points, spin-polarised, light settings) on 16 vCPUs (AMD EPYC), summing to 16 min.", "r²SCAN relaxation (24 atoms, 4×4×4 k-mesh, 5 steps): 25 s on 16 vCPUs (AMD EPYC).", "r²SCAN single point with band energies (24 atoms, 4×4×4 k-mesh, bands at 32 k-points): 35 s on 16 vCPUs (AMD EPYC).", "Together these used 4.7 vCPU-hours."]}}